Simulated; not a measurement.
{"formula": "Y3Al5O12", "space_group": "Ia-3d", "property": "point defect", "of": {"defect": "Zr on Y's site"}, "method": {"name": "r²SCAN supercell at one k-point, searched from several starting structures in PBEsol, corrected for its size, and set against HSE06's band edges, with the energies of the states that are stable or nearly so from a larger supercell of 160 atoms", "program": "VASP 6.6.1, with our DFT code for the band edges and the permittivity, and pydefect 0.10.1 for the correction", "known_error": "Twenty donors' levels were 0.15 eV from measured ones on average, but the seven deeper than 0.1 eV were 0.4 off and the worst 1.4; formation energies were 0.5 eV off for Schottky and Frenkel pairs, nearly all in halides, and a like calculation of neutral oxygen vacancies was 0.8 eV off; those tests had no larger supercell."}, "notes": ["Charges from +1 to −1 were calculated, in a supercell of 80 atoms whose images lie 10.4 Å apart. There, at one mean-value k-point, away from Γ, VASP relaxed nine defect structures with PBEsol, and then, with r²SCAN, the best at each charge that the defect held. A relaxation stops, often at its first step in the second functional, once it is predicted to gain under 4 meV more in the first or 8 meV in the second, and that gain is counted. One that runs out of steps may have up to 50 meV left. The size correction (after Kumagai and Oba) uses a static permittivity of 11.1.", "Where Zr has a partly filled d or f shell, its levels are less sure, since r²SCAN misplaces such a shell.", "The remaining notes are on the crystal's structure and ground state.", "The gap in r²SCAN is typically 20 to 30% too narrow, by our tests."], "values": {"host_band_gap_eV": 6.25, "stable_charges": [1, 0, -1], "transition_levels": [{"charges": "+1/0", "above_valence_band_eV": 4.98, "below_conduction_band_eV": 1.28}, {"charges": "0/-1", "above_valence_band_eV": 6.16, "below_conduction_band_eV": 0.1}], "formation_energy_with_fermi_level_at_valence_band_top_eV": {"+1": -4.19, "0": 0.79, "-1": 6.95}, "formation_energy_with_fermi_level_in_mid_gap_eV": -1.06, "growth_for_these_energies": {"favours_the_defect": "most", "chemical_potentials_from_elements_at_0_K_eV": {"Zr": -0.85, "Y": -2.28}, "in_equilibrium_with": ["solid Al₂O₃ from the Materials Project", "solid ZrAl₂ from the Materials Project", "solid ZrO₂ from the Materials Project"]}, "unpaired_electrons": {"+1": 0, "0": 1, "-1": 0}, "capture_of_a_carrier": {"charge_before": 0, "captures": "hole", "zero_phonon_line_eV": 4.98, "relaxation_energy_eV": 0.95, "mean_phonon_energy_meV": 73, "huang_rhys_factor": 13.0, "classical_barrier_to_nonradiative_capture_eV": 4.26, "emission_peak_if_radiative_eV": 4.02, "emission_width_at_300_K_eV": 0.66}}, "structure": {"cell": {"a": 12.01}, "sites": [["Y", "24c", 0.125, 0, 0.25], ["Al", "16a", 0, 0, 0], ["Al", "24d", 0.375, 0, 0.25], ["O", "96h", 0.0307, 0.0504, 0.6489]], "relaxed_in": "r²SCAN", "starting_structure": "a measured one from the Crystallography Open Database"}, "ground_state": {"method": "r²SCAN", "program": "our DFT code", "energy_above_hull_meV_per_atom": 0, "magnetic_order": "none"}, "notes_on_the_results": {"notes": ["Aligned by the mean electrostatic potential, HSE06's valence-band top lies 0.84 eV below r²SCAN's, and its conduction-band bottom 0.31 eV above r²SCAN's, whose gap is 5.11 eV with the supercell's settings. Unless it is said below, a deep level stays put while those edges move, so its depth changes by that edge's shift.", "With r²SCAN, VASP also relaxed the states that are stable or nearly so in a larger supercell, of 160 atoms whose images lie 12.0 Å apart, and corrected them likewise. That changed their energies by −0.02 eV at +1, −0.01 eV at 0 and −0.06 eV at −1. The results include those changes, while the structures, the relaxation that follows a capture and any other state's energy are the first cell's. Counting from the valence-band top, the first cell alone gave (+1/0) at 4.97 eV; (0/−1) at 6.20 eV.", "At a charge of +1, it has 8 O at 2.19 to 2.36 Å, where Y had 8 O at 2.31 to 2.44 Å. At a charge of 0, with one unpaired electron and 82% of the atoms' spin on one Zr, it has 8 O at 2.27 to 2.41 Å, where Y had 8 O at 2.31 to 2.44 Å. At a charge of −1, it has 8 O at 2.30 to 2.45 Å, where Y had 8 O at 2.31 to 2.44 Å.", "At a charge of 0 the defect can capture a hole from the valence-band top, which frees 4.98 eV. The atoms then move, by 1.4 amu^½ Å in mass-weighted distance, and give 0.95 eV to phonons, so the emission peaks at 4.02 eV. Of that relaxation, 0.43 eV is the correction for the cell's size, mostly for the ions' polarisation beyond it. The motion and its forces are only those within the cell. By the forces that set off that motion, the phonons' mean energy is 73 meV, and so the Huang–Rhys factor is 13. That makes the band 0.62 eV wide at half its height in the cold, and 0.66 eV at 300 K. The two states' parabolas cross 4.3 eV up, which is the classical barrier to capture without light. Any error in HSE06's gap passes into these energies. Stiff modes rule the phonons' mean energy, so the Huang–Rhys factor is a lower bound. The hole is taken from its band's edge, though by this method it first traps itself in this crystal, by 0.69 eV, which would lower the zero-phonon line by as much. In our tests in GaN, this method's emission peaks were 0.15 to 0.9 eV too low.", "O₂ is taken as no richer than at 1000 K and 1 bar, and all else is at 0 K. With the Fermi level less than 4.19 eV above the valence-band top its energy is below zero, so it would form until it had pushed the Fermi level back.", "The level (0/−1) lies inside r²SCAN's own conduction band, and would leave the gap if it moved with that edge to HSE06's. The level (0/−1) lies so near the conduction-band bottom that the charge −1 may not be stable. By this method, the last electron at a charge of −1 is bound hardly more deeply, if at all, than one that traps itself in the perfect crystal, which gains perhaps 0.25 eV with its self-interaction avoided. So it may belong or pass to the host, and that charge may not be stable. Only the nearest neighbours are listed, so longer bonds may be left out. HSE06 often makes so wide a gap too narrow, by a few tenths of an eV or, in the widest, by over 2 eV, so levels may lie further from one edge or both than is given, and one just inside the true gap may be missed. The edges' error also passes into the formation energies of charged states, and of those with a shallow or localised carrier."]}, "run_times": {"this_property": ["Our DFT code, r²SCAN single point (80 atoms, 3×3×3 k-mesh): 9 s on 16 vCPUs (AMD EPYC).", "Our DFT code, HSE06 single point with band energies (80 atoms, 2×2×2 k-mesh, bands at 1 k-point): 2.5 min on 32 vCPUs (AMD EPYC).", "Our DFT code, r²SCAN single point with band energies (80 atoms, 3×3×3 k-mesh, bands at 4 k-points): 14 s on 16 vCPUs (AMD EPYC).", "Our DFT code, r²SCAN DFPT Γ-point phonons, permittivity and Born charges with their ground state (80 atoms, 3×3×3 k-mesh, further k-points of its own for the field's response): 4.8 min on 16 vCPUs (AMD EPYC).", "pydefect, finite-size charge corrections, 13 runs: 2 to 3 s each on 4 vCPUs, summing to 28 s.", "Its runs, timed or not, include those on the perfect crystal, and any on an element, but not those behind its hull of competing phases."]}}